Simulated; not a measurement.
{"material": "amorphous Dy₀.₉Si₀.₁O₁.₅₅ on GaN", "family": "amorphous insulators on GaN and silicon carbide", "design": {"channel": "GaN", "host": "Dy", "guest": "Si", "share": 0.1, "nitrogen": 0}, "what": "one periodic stack of amorphous Dy₀.₉Si₀.₁O₁.₅₅ and GaN(0001), with two interfaces", "formula": "Dy36Ga120H18N120O71Si4", "method": "Quenched from the melt with the learned potential PET-MAD, and partly relaxed in r²SCAN (our DFT code) with the channel's inner planes held. The barriers use this stack's line-up, HSE06 edges for the channel, and dielectric-dependent PBE0 edges for the vibrating glass. The channel is two mirrored halves, whose backs are capped with hydrogen and face each other across a gap.", "check_against_measurements": {"summary": "Barriers for holes were compared with 18 photoemission values from three groups, mostly of simple oxides on GaN. A change of insulator within one group's values was 0.63 eV off, against 1.03 eV for predicting no change, but among the metal oxides alone it was hardly better than predicting no change. Barriers for electrons failed the same check (1.6 eV off, no better than no change), and oxynitrides, the interface's own dipole and the other properties are unchecked.", "properties": {"barrier for holes": {"bar": "missed, with an error in a change of 0.63 eV, where 0.5 was allowed and predicting no change gives 1.03", "least_change_taken_as_resolved": "0.65 eV"}}, "failed": {"barrier for electrons": "an error in a change of 1.63 eV, against a bar of 0.50 and 1.60 for predicting no change"}}, "known_limit": "Against 12 measured cases on GaN and SiC, ten of this method's conduction edges were within about 0.8 eV, as often high as low. MgO's was about 3 eV too low, and that of an oxide of Al and Ti 1.5 eV too high. So a change in the barrier for electrons between insulators was no better than predicting none. Where our DFT code holds a lanthanide's 4f shell in the core, it uses pslibrary's PAW files with an added f projector. That projector was set by agreement with VASP, so a repeat in VASP isn't wholly independent.", "caveats": ["The learned potential treated Dy as Y. DFT has Dy with its 4f shell in the core, so the edges leave out any 4f levels.", "By our own rule, a cell is partly crystallised if its cations' strongest Bragg peak is over half a perfect crystal's. Glassy ones have 0.15 to 0.4 of it, and some lie between.", "The hybrid's gaps of these glasses can miss those of real films by about 2 eV either way. Silica's is 9.9 eV against a measured 8.9 (Afanas'ev and Stesmans, 2000), and MgO's barriers on GaN are 2.3 eV for holes and 0.1 for electrons, against a measured 1.2 and 2.8 (Supardan and colleagues, 2019)."], "quench_ps": 13.8, "partly_crystallised": false, "strongest_bragg_peak_of_the_cations": 0.279, "barriers_ev": {"electrons": 2.111, "holes": 0.361}, "r2scan_gap_at_one_k_point_ev": 2.016, "largest_force_left_ev_angstrom": 0.066, "structure_from_learned_potential": {"lattice_angstrom": [[9.567, 5.524, 0.0], [-9.567, 5.524, 0.0], [0.0, 0.0, 45.737]], "sites_fractional": [["Ga", 0.9997, 0.4995, 0.6063], ["Ga", 0.1633, 0.8371, 0.6164], ["Ga", 0.9945, 0.9978, 0.6128], ["Ga", 0.1723, 0.3338, 0.6134], ["Ga", 0.3321, 0.6627, 0.6132], ["Ga", 0.3325, 0.1675, 0.6043], ["Ga", 0.5023, 0.5034, 0.6123], ["Ga", 0.6645, 0.8349, 0.6155], ["Ga", 0.4983, 0.9981, 0.6181], ["Ga", 0.6662, 0.3282, 0.6154], ["Ga", 0.8331, 0.6652, 0.6133], ["Ga", 0.8322, 0.1641, 0.6158], ["N", 0.1652, 0.6709, 0.6002], ["N", 0.3329, 0.9985, 0.6004], ["N", 0.1636, 0.164, 0.598], ["N", 0.3344, 0.4989, 0.5981], ["N", 0.4955, 0.8338, 0.6004], ["N", 0.5029, 0.3339, 0.5991], ["N", 0.6691, 0.67, 0.5994], ["N", 0.8303, 0.0008, 0.5993], ["N", 0.6642, 0.1621, 0.601], ["N", 0.8297, 0.495, 0.5991], ["N", 0.9997, 0.8325, 0.5995], ["N", 0.0019, 0.3322, 0.6001], ["Ga", 0.1684, 0.6691, 0.5564], ["Ga", 0.334, 0.9972, 0.5565], ["Ga", 0.1641, 0.166, 0.5553], ["Ga", 0.3336, 0.5001, 0.5562], ["Ga", 0.5004, 0.8342, 0.5577], ["Ga", 0.5027, 0.3356, 0.5558], ["Ga", 0.6674, 0.6685, 0.5569], ["Ga", 0.832, 0.9997, 0.557], ["Ga", 0.666, 0.1652, 0.558], ["Ga", 0.8312, 0.4994, 0.556], ["Ga", 0.0003, 0.8333, 0.557], ["Ga", 0.9996, 0.3309, 0.5564], ["N", 0.0, 0.5, 0.5427], ["N", 0.1667, 0.8333, 0.5427], ["N", 0.0, 0.0, 0.5427], ["N", 0.1667, 0.3333, 0.5427], ["N", 0.3333, 0.6667, 0.5427], ["N", 0.3333, 0.1667, 0.5427], ["N", 0.5, 0.5, 0.5427], ["N", 0.6667, 0.8333, 0.5427], ["N", 0.5, 0.0, 0.5427], ["N", 0.6667, 0.3333, 0.5427], ["N", 0.8333, 0.6667, 0.5427], ["N", 0.8333, 0.1667, 0.5427], ["Ga", 0.0, 0.5, 0.4999], ["Ga", 0.1667, 0.8333, 0.4999], ["Ga", 0.0, 0.0, 0.4999], ["Ga", 0.1667, 0.3333, 0.4999], ["Ga", 0.3333, 0.6667, 0.4999], ["Ga", 0.3333, 0.1667, 0.4999], ["Ga", 0.5, 0.5, 0.4999], ["Ga", 0.6667, 0.8333, 0.4999], ["Ga", 0.5, 0.0, 0.4999], ["Ga", 0.6667, 0.3333, 0.4999], ["Ga", 0.8333, 0.6667, 0.4999], ["Ga", 0.8333, 0.1667, 0.4999], ["N", 0.1667, 0.6667, 0.4859], ["N", 0.3333, 1.0, 0.4859], ["N", 0.1667, 0.1667, 0.4859], ["N", 0.3333, 0.5, 0.4859], ["N", 0.5, 0.8333, 0.4859], ["N", 0.5, 0.3333, 0.4859], ["N", 0.6667, 0.6667, 0.4859], ["N", 0.8333, 1.0, 0.4859], ["N", 0.6667, 0.1667, 0.4859], ["N", 0.8333, 0.5, 0.4859], ["N", 0.0, 0.8333, 0.4859], ["N", 1.0, 0.3333, 0.4859], ["Ga", 0.1667, 0.6667, 0.4431], ["Ga", 0.3333, 1.0, 0.4431], ["Ga", 0.1667, 0.1667, 0.4431], ["Ga", 0.3333, 0.5, 0.4431], ["Ga", 0.5, 0.8333, 0.4431], ["Ga", 0.5, 0.3333, 0.4431], ["Ga", 0.6667, 0.6667, 0.4431], ["Ga", 0.8333, 1.0, 0.4431], ["Ga", 0.6667, 0.1667, 0.4431], ["Ga", 0.8333, 0.5, 0.4431], ["Ga", 0.0, 0.8333, 0.4431], ["Ga", 1.0, 0.3333, 0.4431], ["N", 0.0, 0.5, 0.4291], ["N", 0.1667, 0.8333, 0.4291], ["N", 0.0, 0.0, 0.4291], ["N", 0.1667, 0.3333, 0.4291], ["N", 0.3333, 0.6667, 0.4291], ["N", 0.3333, 0.1667, 0.4291], ["N", 0.5, 0.5, 0.4291], ["N", 0.6667, 0.8333, 0.4291], ["N", 0.5, 0.0, 0.4291], ["N", 0.6667, 0.3333, 0.4291], ["N", 0.8333, 0.6667, 0.4291], ["N", 0.8333, 0.1667, 0.4291], ["Ga", 0.0, 0.5, 0.3863], ["Ga", 0.1667, 0.8333, 0.3863], ["Ga", 0.0, 0.0, 0.3863], ["Ga", 0.1667, 0.3333, 0.3863], ["Ga", 0.3333, 0.6667, 0.3863], ["Ga", 0.3333, 0.1667, 0.3863], ["Ga", 0.5, 0.5, 0.3863], ["Ga", 0.6667, 0.8333, 0.3863], ["Ga", 0.5, 0.0, 0.3863], ["Ga", 0.6667, 0.3333, 0.3863], ["Ga", 0.8333, 0.6667, 0.3863], ["Ga", 0.8333, 0.1667, 0.3863], ["N", 0.1667, 0.6667, 0.3723], ["N", 0.3333, 1.0, 0.3723], ["N", 0.1667, 0.1667, 0.3723], ["N", 0.3333, 0.5, 0.3723], ["N", 0.5, 0.8333, 0.3723], ["N", 0.5, 0.3333, 0.3723], ["N", 0.6667, 0.6667, 0.3723], ["N", 0.8333, 1.0, 0.3723], ["N", 0.6667, 0.1667, 0.3723], ["N", 0.8333, 0.5, 0.3723], ["N", 0.0, 0.8333, 0.3723], ["N", 1.0, 0.3333, 0.3723], ["H", 0.3333, 1.0, 0.35], ["H", 0.1667, 0.1667, 0.35], ["H", 0.3333, 0.5, 0.35], ["H", 0.5, 0.8333, 0.35], ["H", 0.6667, 0.6667, 0.35], ["H", 0.6667, 0.1667, 0.35], ["H", 0.8333, 0.5, 0.35], ["H", 0.0, 0.8333, 0.35], ["H", 1.0, 0.3333, 0.35], ["Ga", 0.0046, 0.5035, 0.9996], ["Ga", 0.1663, 0.8282, 0.9988], ["Ga", 0.0022, 0.9965, 0.9976], ["Ga", 0.1702, 0.3339, 0.0007], ["Ga", 0.3356, 0.6628, 0.9997], ["Ga", 0.3344, 0.166, 0.0099], ["Ga", 0.5053, 0.5008, 0.0036], ["Ga", 0.6638, 0.8313, 0.9984], ["Ga", 0.5008, 0.9994, 0.9973], ["Ga", 0.6697, 0.3301, 0.0007], ["Ga", 0.8333, 0.6629, 0.998], ["Ga", 0.8326, 0.1617, 0.9988], ["N", 0.1713, 0.6672, 0.0142], ["N", 0.3329, 0.9969, 0.0138], ["N", 0.1654, 0.1637, 0.0146], ["N", 0.3372, 0.4979, 0.0154], ["N", 0.4996, 0.8344, 0.0136], ["N", 0.5038, 0.3314, 0.0157], ["N", 0.672, 0.6692, 0.0141], ["N", 0.8358, 0.9971, 0.013], ["N", 0.6668, 0.1635, 0.0134], ["N", 0.8343, 0.4987, 0.0137], ["N", 0.9989, 0.8284, 0.0127], ["N", 0.9997, 0.3319, 0.0133], ["Ga", 0.1675, 0.6666, 0.0566], ["Ga", 0.3335, 0.9964, 0.0574], ["Ga", 0.1636, 0.166, 0.0578], ["Ga", 0.3334, 0.5003, 0.0574], ["Ga", 0.5003, 0.8335, 0.0561], ["Ga", 0.5026, 0.335, 0.0587], ["Ga", 0.6691, 0.6689, 0.0567], ["Ga", 0.8335, 0.9995, 0.0558], ["Ga", 0.6667, 0.1656, 0.0563], ["Ga", 0.8342, 0.5008, 0.0565], ["Ga", 0.9995, 0.8325, 0.0558], ["Ga", 0.9991, 0.3331, 0.0562], ["N", 0.0, 0.5, 0.0708], ["N", 0.1667, 0.8333, 0.0708], ["N", 0.0, 0.0, 0.0708], ["N", 0.1667, 0.3333, 0.0708], ["N", 0.3333, 0.6667, 0.0708], ["N", 0.3333, 0.1667, 0.0708], ["N", 0.5, 0.5, 0.0708], ["N", 0.6667, 0.8333, 0.0708], ["N", 0.5, 0.0, 0.0708], ["N", 0.6667, 0.3333, 0.0708], ["N", 0.8333, 0.6667, 0.0708], ["N", 0.8333, 0.1667, 0.0708], ["Ga", 0.0, 0.5, 0.1136], ["Ga", 0.1667, 0.8333, 0.1136], ["Ga", 0.0, 0.0, 0.1136], ["Ga", 0.1667, 0.3333, 0.1136], ["Ga", 0.3333, 0.6667, 0.1136], ["Ga", 0.3333, 0.1667, 0.1136], ["Ga", 0.5, 0.5, 0.1136], ["Ga", 0.6667, 0.8333, 0.1136], ["Ga", 0.5, 0.0, 0.1136], ["Ga", 0.6667, 0.3333, 0.1136], ["Ga", 0.8333, 0.6667, 0.1136], ["Ga", 0.8333, 0.1667, 0.1136], ["N", 0.1667, 0.6667, 0.1276], ["N", 0.3333, 1.0, 0.1276], ["N", 0.1667, 0.1667, 0.1276], ["N", 0.3333, 0.5, 0.1276], ["N", 0.5, 0.8333, 0.1276], ["N", 0.5, 0.3333, 0.1276], ["N", 0.6667, 0.6667, 0.1276], ["N", 0.8333, 1.0, 0.1276], ["N", 0.6667, 0.1667, 0.1276], ["N", 0.8333, 0.5, 0.1276], ["N", 0.0, 0.8333, 0.1276], ["N", 1.0, 0.3333, 0.1276], ["Ga", 0.1667, 0.6667, 0.1704], ["Ga", 0.3333, 1.0, 0.1704], ["Ga", 0.1667, 0.1667, 0.1704], ["Ga", 0.3333, 0.5, 0.1704], ["Ga", 0.5, 0.8333, 0.1704], ["Ga", 0.5, 0.3333, 0.1704], ["Ga", 0.6667, 0.6667, 0.1704], ["Ga", 0.8333, 1.0, 0.1704], ["Ga", 0.6667, 0.1667, 0.1704], ["Ga", 0.8333, 0.5, 0.1704], ["Ga", 0.0, 0.8333, 0.1704], ["Ga", 1.0, 0.3333, 0.1704], ["N", 0.0, 0.5, 0.1844], ["N", 0.1667, 0.8333, 0.1844], ["N", 0.0, 0.0, 0.1844], ["N", 0.1667, 0.3333, 0.1844], ["N", 0.3333, 0.6667, 0.1844], ["N", 0.3333, 0.1667, 0.1844], ["N", 0.5, 0.5, 0.1844], ["N", 0.6667, 0.8333, 0.1844], ["N", 0.5, 0.0, 0.1844], ["N", 0.6667, 0.3333, 0.1844], ["N", 0.8333, 0.6667, 0.1844], ["N", 0.8333, 0.1667, 0.1844], ["Ga", 0.0, 0.5, 0.2271], ["Ga", 0.1667, 0.8333, 0.2271], ["Ga", 0.0, 0.0, 0.2271], ["Ga", 0.1667, 0.3333, 0.2271], ["Ga", 0.3333, 0.6667, 0.2271], ["Ga", 0.3333, 0.1667, 0.2271], ["Ga", 0.5, 0.5, 0.2271], ["Ga", 0.6667, 0.8333, 0.2271], ["Ga", 0.5, 0.0, 0.2271], ["Ga", 0.6667, 0.3333, 0.2271], ["Ga", 0.8333, 0.6667, 0.2271], ["Ga", 0.8333, 0.1667, 0.2271], ["N", 0.1667, 0.6667, 0.2411], ["N", 0.3333, 1.0, 0.2411], ["N", 0.1667, 0.1667, 0.2411], ["N", 0.3333, 0.5, 0.2411], ["N", 0.5, 0.8333, 0.2411], ["N", 0.5, 0.3333, 0.2411], ["N", 0.6667, 0.6667, 0.2411], ["N", 0.8333, 1.0, 0.2411], ["N", 0.6667, 0.1667, 0.2411], ["N", 0.8333, 0.5, 0.2411], ["N", 0.0, 0.8333, 0.2411], ["N", 1.0, 0.3333, 0.2411], ["H", 0.3333, 1.0, 0.2634], ["H", 0.1667, 0.1667, 0.2634], ["H", 0.3333, 0.5, 0.2634], ["H", 0.5, 0.8333, 0.2634], ["H", 0.6667, 0.6667, 0.2634], ["H", 0.6667, 0.1667, 0.2634], ["H", 0.8333, 0.5, 0.2634], ["H", 0.0, 0.8333, 0.2634], ["H", 1.0, 0.3333, 0.2634], ["Dy", 0.0725, 0.2671, 0.8197], ["O", 0.8466, 0.6486, 0.6527], ["O", 0.0006, 0.1541, 0.9068], ["O", 0.1466, 0.3882, 0.7087], ["O", 0.4885, 0.0121, 0.9577], ["Dy", 0.4528, 0.0338, 0.7503], ["Dy", 0.3127, 0.5885, 0.8662], ["O", 0.1681, 0.8373, 0.9588], ["O", 0.234, 0.7163, 0.9036], ["O", 0.4362, 0.0303, 0.7995], ["O", 0.6586, 0.9974, 0.9106], ["O", 0.6487, 0.9579, 0.8097], ["Dy", 0.8293, 0.9677, 0.9321], ["O", 0.1889, 0.4219, 0.9035], ["O", 0.3472, 0.7895, 0.7631], ["Si", 0.1559, 0.2647, 0.8961], ["Dy", 0.7584, 0.6668, 0.749], ["O", 0.6071, 0.0025, 0.7204], ["O", 0.1079, 0.8937, 0.9019], ["O", 0.5155, 0.1994, 0.7104], ["O", 0.1751, 0.2321, 0.8627], ["O", 0.6862, 0.4409, 0.7343], ["Si", 0.6634, 0.4823, 0.9466], ["Si", 0.5172, 0.325, 0.7317], ["O", 0.454, 0.8391, 0.8597], ["Dy", 0.1286, 0.7595, 0.7486], ["O", 0.9808, 0.8078, 0.7272], ["O", 0.3674, 0.6057, 0.8099], ["O", 0.3527, 0.6449, 0.9607], ["O", 0.9768, 0.1511, 0.7766], ["O", 0.4192, 0.6777, 0.7094], ["Dy", 0.459, 0.8169, 0.9304], ["Dy", 0.9631, 0.674, 0.8239], ["Dy", 0.016, 0.1718, 0.6814], ["O", 0.2788, 0.249, 0.9134], ["Dy", 0.6799, 0.63, 0.8761], ["O", 0.0201, 0.5242, 0.9599], ["Dy", 0.3085, 0.7743, 0.6836], ["O", 0.8067, 0.8719, 0.7643], ["O", 0.7045, 0.6608, 0.8274], ["Dy", 0.6349, 0.1988, 0.8159], ["O", 0.4775, 0.0065, 0.6586], ["Dy", 0.8502, 0.4142, 0.7652], ["O", 0.4533, 0.3929, 0.709], ["O", 0.1075, 0.6152, 0.7052], ["Dy", 0.0261, 0.9876, 0.866], ["O", 0.6199, 0.4634, 0.9125], ["O", 0.5374, 0.5814, 0.7656], ["Dy", 0.4828, 0.4821, 0.8113], ["Dy", 0.773, 0.0572, 0.757], ["Dy", 0.285, 0.8915, 0.8721], ["O", 0.6887, 0.194, 0.7686], ["Dy", 0.6891, 0.9867, 0.8638], ["O", 0.4419, 0.2416, 0.7608], ["Dy", 0.4091, 0.2581, 0.8718], ["O", 0.8111, 0.623, 0.956], ["O", 0.732, 0.6988, 0.7023], ["O", 0.6529, 0.831, 0.9588], ["O", 0.0856, 0.5009, 0.7544], ["Dy", 0.0415, 0.6789, 0.926], ["O", 0.6966, 0.187, 0.8611], ["Dy", 0.0045, 0.3417, 0.9385], ["Dy", 0.6654, 0.5001, 0.6795], ["Dy", 0.041, 0.0184, 0.746], ["O", 0.1834, 0.3414, 0.9615], ["Dy", 0.8006, 0.8773, 0.811], ["O", 0.6635, 0.3239, 0.6555], ["Si", 0.0554, 0.4591, 0.7191], ["O", 0.0225, 0.001, 0.9579], ["O", 0.8823, 0.6018, 0.8695], ["O", 0.5098, 0.4986, 0.6519], ["Dy", 0.3179, 0.0754, 0.6834], ["O", 0.4536, 0.4826, 0.8605], ["O", 0.9879, 0.998, 0.6522], ["O", 0.9954, 0.8847, 0.8245], ["O", 0.4234, 0.0978, 0.9034], ["O", 0.9222, 0.6372, 0.7744], ["O", 0.0879, 0.4342, 0.8486], ["O", 0.6578, 0.3401, 0.9597], ["Dy", 0.3432, 0.4833, 0.6806], ["O", 0.1896, 0.7592, 0.8326], ["Dy", 0.3505, 0.5945, 0.7576], ["O", 0.1914, 0.3135, 0.6521], ["Dy", 0.4034, 0.8212, 0.8112], ["O", 0.26, 0.0577, 0.8515], ["O", 0.1903, 0.9688, 0.7673], ["Dy", 0.6414, 0.1767, 0.924], ["O", 0.8553, 0.3589, 0.9106], ["O", 0.3023, 0.6267, 0.6519], ["O", 0.8285, 0.1579, 0.9583], ["O", 0.4754, 0.6573, 0.9041], ["O", 0.1451, 0.0837, 0.7021], ["Dy", 0.3735, 0.4863, 0.9352], ["Dy", 0.2937, 0.1138, 0.8043], ["O", 0.1737, 0.8628, 0.657], ["Dy", 0.9657, 0.831, 0.6808], ["O", 0.8444, 0.1811, 0.6557], ["Dy", 0.8876, 0.4016, 0.8642], ["O", 0.2654, 0.2974, 0.8022], ["O", 0.8878, 0.3447, 0.7162], ["O", 0.838, 0.4088, 0.8139], ["O", 0.9021, 0.0675, 0.8413], ["O", 0.6502, 0.8466, 0.6542], ["O", 0.8679, 0.0259, 0.7143], ["Dy", 0.6502, 0.841, 0.6988], ["O", 0.8004, 0.8589, 0.886], ["Dy", 0.6858, 0.1754, 0.6858], ["Dy", 0.2303, 0.0346, 0.9352], ["O", 0.5041, 0.2906, 0.8274], ["O", 0.2931, 0.9209, 0.714], ["O", 0.535, 0.4881, 0.9639]]}, "structure_after_r2scan": {"lattice_angstrom": [[9.567, 5.524, 0.0], [-9.567, 5.524, 0.0], [0.0, 0.0, 45.737]], "sites_fractional": [["Ga", 0.9999, 0.5009, 0.6073], ["Ga", 0.1651, 0.8394, 0.6163], ["Ga", 0.9925, 0.9969, 0.6135], ["Ga", 0.173, 0.3341, 0.6138], ["Ga", 0.3317, 0.664, 0.6137], ["Ga", 0.3321, 0.1686, 0.6048], ["Ga", 0.5029, 0.5049, 0.6129], ["Ga", 0.6629, 0.8365, 0.616], ["Ga", 0.4987, 0.0001, 0.6182], ["Ga", 0.6663, 0.3293, 0.6155], ["Ga", 0.8337, 0.666, 0.6138], ["Ga", 0.8324, 0.1656, 0.6158], ["N", 0.1652, 0.6719, 0.6003], ["N", 0.334, 0.0006, 0.6001], ["N", 0.162, 0.1631, 0.5982], ["N", 0.335, 0.5003, 0.5985], ["N", 0.4945, 0.8348, 0.6003], ["N", 0.5027, 0.3353, 0.5993], ["N", 0.6698, 0.672, 0.5999], ["N", 0.8295, 0.0013, 0.5994], ["N", 0.6647, 0.1637, 0.6009], ["N", 0.83, 0.4959, 0.5992], ["N", 0.9998, 0.8333, 0.5996], ["N", 0.003, 0.3339, 0.6003], ["Ga", 0.1682, 0.6691, 0.5568], ["Ga", 0.3341, 0.9975, 0.5567], ["Ga", 0.1638, 0.1658, 0.5557], ["Ga", 0.3338, 0.5004, 0.5566], ["Ga", 0.5001, 0.8343, 0.5579], ["Ga", 0.5028, 0.3359, 0.5561], ["Ga", 0.6677, 0.669, 0.5574], ["Ga", 0.8318, 0.9997, 0.5573], ["Ga", 0.666, 0.1653, 0.5581], ["Ga", 0.8314, 0.4996, 0.5563], ["Ga", 0.0002, 0.8334, 0.5573], ["Ga", 0.9998, 0.3314, 0.5568], ["N", 0.0, 0.5, 0.5427], ["N", 0.1667, 0.8333, 0.5427], ["N", 0.0, 0.0, 0.5427], ["N", 0.1667, 0.3333, 0.5427], ["N", 0.3333, 0.6667, 0.5427], ["N", 0.3333, 0.1667, 0.5427], ["N", 0.5, 0.5, 0.5427], ["N", 0.6667, 0.8333, 0.5427], ["N", 0.5, 0.0, 0.5427], ["N", 0.6667, 0.3333, 0.5427], ["N", 0.8333, 0.6667, 0.5427], ["N", 0.8333, 0.1667, 0.5427], ["Ga", 0.0, 0.5, 0.4999], ["Ga", 0.1667, 0.8333, 0.4999], ["Ga", 0.0, 0.0, 0.4999], ["Ga", 0.1667, 0.3333, 0.4999], ["Ga", 0.3333, 0.6667, 0.4999], ["Ga", 0.3333, 0.1667, 0.4999], ["Ga", 0.5, 0.5, 0.4999], ["Ga", 0.6667, 0.8333, 0.4999], ["Ga", 0.5, 0.0, 0.4999], ["Ga", 0.6667, 0.3333, 0.4999], ["Ga", 0.8333, 0.6667, 0.4999], ["Ga", 0.8333, 0.1667, 0.4999], ["N", 0.1667, 0.6667, 0.4859], ["N", 0.3333, 1.0, 0.4859], ["N", 0.1667, 0.1667, 0.4859], ["N", 0.3333, 0.5, 0.4859], ["N", 0.5, 0.8333, 0.4859], ["N", 0.5, 0.3333, 0.4859], ["N", 0.6667, 0.6667, 0.4859], ["N", 0.8333, 1.0, 0.4859], ["N", 0.6667, 0.1667, 0.4859], ["N", 0.8333, 0.5, 0.4859], ["N", 0.0, 0.8333, 0.4859], ["N", 1.0, 0.3333, 0.4859], ["Ga", 0.1667, 0.6667, 0.4431], ["Ga", 0.3333, 1.0, 0.4431], ["Ga", 0.1667, 0.1667, 0.4431], ["Ga", 0.3333, 0.5, 0.4431], ["Ga", 0.5, 0.8333, 0.4431], ["Ga", 0.5, 0.3333, 0.4431], ["Ga", 0.6667, 0.6667, 0.4431], ["Ga", 0.8333, 1.0, 0.4431], ["Ga", 0.6667, 0.1667, 0.4431], ["Ga", 0.8333, 0.5, 0.4431], ["Ga", 0.0, 0.8333, 0.4431], ["Ga", 1.0, 0.3333, 0.4431], ["N", 0.0, 0.5, 0.4291], ["N", 0.1667, 0.8333, 0.4291], ["N", 0.0, 0.0, 0.4291], ["N", 0.1667, 0.3333, 0.4291], ["N", 0.3333, 0.6667, 0.4291], ["N", 0.3333, 0.1667, 0.4291], ["N", 0.5, 0.5, 0.4291], ["N", 0.6667, 0.8333, 0.4291], ["N", 0.5, 0.0, 0.4291], ["N", 0.6667, 0.3333, 0.4291], ["N", 0.8333, 0.6667, 0.4291], ["N", 0.8333, 0.1667, 0.4291], ["Ga", 0.0, 0.5, 0.3863], ["Ga", 0.1667, 0.8333, 0.3863], ["Ga", 0.0, 0.0, 0.3863], ["Ga", 0.1667, 0.3333, 0.3863], ["Ga", 0.3333, 0.6667, 0.3863], ["Ga", 0.3333, 0.1667, 0.3863], ["Ga", 0.5, 0.5, 0.3863], ["Ga", 0.6667, 0.8333, 0.3863], ["Ga", 0.5, 0.0, 0.3863], ["Ga", 0.6667, 0.3333, 0.3863], ["Ga", 0.8333, 0.6667, 0.3863], ["Ga", 0.8333, 0.1667, 0.3863], ["N", 0.1667, 0.6667, 0.3723], ["N", 0.3333, 1.0, 0.3723], ["N", 0.1667, 0.1667, 0.3723], ["N", 0.3333, 0.5, 0.3723], ["N", 0.5, 0.8333, 0.3723], ["N", 0.5, 0.3333, 0.3723], ["N", 0.6667, 0.6667, 0.3723], ["N", 0.8333, 1.0, 0.3723], ["N", 0.6667, 0.1667, 0.3723], ["N", 0.8333, 0.5, 0.3723], ["N", 0.0, 0.8333, 0.3723], ["N", 1.0, 0.3333, 0.3723], ["H", 0.3333, 1.0, 0.35], ["H", 0.1667, 0.1667, 0.35], ["H", 0.3333, 0.5, 0.35], ["H", 0.5, 0.8333, 0.35], ["H", 0.6667, 0.6667, 0.35], ["H", 0.6667, 0.1667, 0.35], ["H", 0.8333, 0.5, 0.35], ["H", 0.0, 0.8333, 0.35], ["H", 1.0, 0.3333, 0.35], ["Ga", 0.0042, 0.5052, 0.9995], ["Ga", 0.1657, 0.8296, 0.9983], ["Ga", 0.0009, 0.9974, 0.9973], ["Ga", 0.1696, 0.3354, 0.0003], ["Ga", 0.3355, 0.6644, 0.9993], ["Ga", 0.3343, 0.1671, 0.0094], ["Ga", 0.5043, 0.5015, 0.0033], ["Ga", 0.6631, 0.8326, 0.998], ["Ga", 0.5008, 0.0012, 0.997], ["Ga", 0.6695, 0.3314, 0.0004], ["Ga", 0.8322, 0.6638, 0.998], ["Ga", 0.8324, 0.1631, 0.9985], ["N", 0.1712, 0.6688, 0.014], ["N", 0.3326, 0.9979, 0.0137], ["N", 0.1652, 0.1649, 0.0143], ["N", 0.3371, 0.4995, 0.0152], ["N", 0.4994, 0.8358, 0.0135], ["N", 0.5038, 0.3325, 0.0156], ["N", 0.6711, 0.67, 0.0139], ["N", 0.8351, 0.9983, 0.0129], ["N", 0.6668, 0.1652, 0.0133], ["N", 0.8338, 0.5, 0.0137], ["N", 0.9984, 0.8294, 0.0126], ["N", 0.9994, 0.3335, 0.0132], ["Ga", 0.1675, 0.6669, 0.0563], ["Ga", 0.3334, 0.9965, 0.0571], ["Ga", 0.1635, 0.1662, 0.0574], ["Ga", 0.3333, 0.5006, 0.0571], ["Ga", 0.5002, 0.8337, 0.0558], ["Ga", 0.5026, 0.3351, 0.0583], ["Ga", 0.669, 0.6692, 0.0565], ["Ga", 0.8333, 0.9996, 0.0556], ["Ga", 0.6667, 0.1658, 0.056], ["Ga", 0.8341, 0.5009, 0.0563], ["Ga", 0.9993, 0.8325, 0.0556], ["Ga", 0.9989, 0.3333, 0.056], ["N", 0.0, 0.5, 0.0708], ["N", 0.1667, 0.8333, 0.0708], ["N", 0.0, 0.0, 0.0708], ["N", 0.1667, 0.3333, 0.0708], ["N", 0.3333, 0.6667, 0.0708], ["N", 0.3333, 0.1667, 0.0708], ["N", 0.5, 0.5, 0.0708], ["N", 0.6667, 0.8333, 0.0708], ["N", 0.5, 0.0, 0.0708], ["N", 0.6667, 0.3333, 0.0708], ["N", 0.8333, 0.6667, 0.0708], ["N", 0.8333, 0.1667, 0.0708], ["Ga", 0.0, 0.5, 0.1136], ["Ga", 0.1667, 0.8333, 0.1136], ["Ga", 0.0, 0.0, 0.1136], ["Ga", 0.1667, 0.3333, 0.1136], ["Ga", 0.3333, 0.6667, 0.1136], ["Ga", 0.3333, 0.1667, 0.1136], ["Ga", 0.5, 0.5, 0.1136], ["Ga", 0.6667, 0.8333, 0.1136], ["Ga", 0.5, 0.0, 0.1136], ["Ga", 0.6667, 0.3333, 0.1136], ["Ga", 0.8333, 0.6667, 0.1136], ["Ga", 0.8333, 0.1667, 0.1136], ["N", 0.1667, 0.6667, 0.1276], ["N", 0.3333, 1.0, 0.1276], ["N", 0.1667, 0.1667, 0.1276], ["N", 0.3333, 0.5, 0.1276], ["N", 0.5, 0.8333, 0.1276], ["N", 0.5, 0.3333, 0.1276], ["N", 0.6667, 0.6667, 0.1276], ["N", 0.8333, 1.0, 0.1276], ["N", 0.6667, 0.1667, 0.1276], ["N", 0.8333, 0.5, 0.1276], ["N", 0.0, 0.8333, 0.1276], ["N", 1.0, 0.3333, 0.1276], ["Ga", 0.1667, 0.6667, 0.1704], ["Ga", 0.3333, 1.0, 0.1704], ["Ga", 0.1667, 0.1667, 0.1704], ["Ga", 0.3333, 0.5, 0.1704], ["Ga", 0.5, 0.8333, 0.1704], ["Ga", 0.5, 0.3333, 0.1704], ["Ga", 0.6667, 0.6667, 0.1704], ["Ga", 0.8333, 1.0, 0.1704], ["Ga", 0.6667, 0.1667, 0.1704], ["Ga", 0.8333, 0.5, 0.1704], ["Ga", 0.0, 0.8333, 0.1704], ["Ga", 1.0, 0.3333, 0.1704], ["N", 0.0, 0.5, 0.1844], ["N", 0.1667, 0.8333, 0.1844], ["N", 0.0, 0.0, 0.1844], ["N", 0.1667, 0.3333, 0.1844], ["N", 0.3333, 0.6667, 0.1844], ["N", 0.3333, 0.1667, 0.1844], ["N", 0.5, 0.5, 0.1844], ["N", 0.6667, 0.8333, 0.1844], ["N", 0.5, 0.0, 0.1844], ["N", 0.6667, 0.3333, 0.1844], ["N", 0.8333, 0.6667, 0.1844], ["N", 0.8333, 0.1667, 0.1844], ["Ga", 0.0, 0.5, 0.2271], ["Ga", 0.1667, 0.8333, 0.2271], ["Ga", 0.0, 0.0, 0.2271], ["Ga", 0.1667, 0.3333, 0.2271], ["Ga", 0.3333, 0.6667, 0.2271], ["Ga", 0.3333, 0.1667, 0.2271], ["Ga", 0.5, 0.5, 0.2271], ["Ga", 0.6667, 0.8333, 0.2271], ["Ga", 0.5, 0.0, 0.2271], ["Ga", 0.6667, 0.3333, 0.2271], ["Ga", 0.8333, 0.6667, 0.2271], ["Ga", 0.8333, 0.1667, 0.2271], ["N", 0.1667, 0.6667, 0.2411], ["N", 0.3333, 1.0, 0.2411], ["N", 0.1667, 0.1667, 0.2411], ["N", 0.3333, 0.5, 0.2411], ["N", 0.5, 0.8333, 0.2411], ["N", 0.5, 0.3333, 0.2411], ["N", 0.6667, 0.6667, 0.2411], ["N", 0.8333, 1.0, 0.2411], ["N", 0.6667, 0.1667, 0.2411], ["N", 0.8333, 0.5, 0.2411], ["N", 0.0, 0.8333, 0.2411], ["N", 1.0, 0.3333, 0.2411], ["H", 0.3333, 1.0, 0.2634], ["H", 0.1667, 0.1667, 0.2634], ["H", 0.3333, 0.5, 0.2634], ["H", 0.5, 0.8333, 0.2634], ["H", 0.6667, 0.6667, 0.2634], ["H", 0.6667, 0.1667, 0.2634], ["H", 0.8333, 0.5, 0.2634], ["H", 0.0, 0.8333, 0.2634], ["H", 1.0, 0.3333, 0.2634], ["Dy", 0.0684, 0.2721, 0.8198], ["O", 0.849, 0.6483, 0.6529], ["O", 0.9966, 0.1584, 0.9065], ["O", 0.1419, 0.3956, 0.7066], ["O", 0.4899, 0.0162, 0.9575], ["Dy", 0.4517, 0.039, 0.75], ["Dy", 0.3083, 0.5922, 0.8662], ["O", 0.1658, 0.8393, 0.9584], ["O", 0.2331, 0.72, 0.9034], ["O", 0.434, 0.0353, 0.7989], ["O", 0.6561, 0.0017, 0.9103], ["O", 0.6459, 0.9651, 0.8095], ["Dy", 0.8258, 0.9709, 0.9314], ["O", 0.1863, 0.426, 0.9033], ["O", 0.3464, 0.7967, 0.7625], ["Si", 0.1521, 0.2683, 0.8956], ["Dy", 0.758, 0.6713, 0.749], ["O", 0.5997, 0.0015, 0.7195], ["O", 0.1038, 0.8945, 0.9014], ["O", 0.5167, 0.2051, 0.7103], ["O", 0.1705, 0.2349, 0.8623], ["O", 0.6835, 0.4458, 0.7344], ["Si", 0.661, 0.4841, 0.9465], ["Si", 0.515, 0.3289, 0.7316], ["O", 0.451, 0.8439, 0.8594], ["Dy", 0.1274, 0.7651, 0.7483], ["O", 0.9788, 0.8135, 0.7276], ["O", 0.3613, 0.6096, 0.8083], ["O", 0.3529, 0.6484, 0.9604], ["O", 0.9728, 0.1578, 0.7766], ["O", 0.4248, 0.6841, 0.7093], ["Dy", 0.4573, 0.8207, 0.9297], ["Dy", 0.9638, 0.6765, 0.8234], ["Dy", 0.0172, 0.1751, 0.6811], ["O", 0.2739, 0.2511, 0.913], ["Dy", 0.6733, 0.6343, 0.876], ["O", 0.0186, 0.5265, 0.9599], ["Dy", 0.3261, 0.7894, 0.6844], ["O", 0.8051, 0.8772, 0.7639], ["O", 0.6913, 0.6685, 0.8279], ["Dy", 0.6331, 0.2041, 0.8154], ["O", 0.4781, 0.0133, 0.6585], ["Dy", 0.8503, 0.419, 0.7643], ["O", 0.4497, 0.3951, 0.7088], ["O", 0.1135, 0.6297, 0.7038], ["Dy", 0.0216, 0.9901, 0.8655], ["O", 0.6185, 0.4674, 0.9124], ["O", 0.5369, 0.5873, 0.7656], ["Dy", 0.4777, 0.4874, 0.8111], ["Dy", 0.7688, 0.0605, 0.7576], ["Dy", 0.2827, 0.8959, 0.872], ["O", 0.6854, 0.1992, 0.7675], ["Dy", 0.6861, 0.9905, 0.8633], ["O", 0.4382, 0.2453, 0.7605], ["Dy", 0.402, 0.2601, 0.8708], ["O", 0.8081, 0.6245, 0.9563], ["O", 0.7366, 0.7041, 0.7019], ["O", 0.6515, 0.8343, 0.9586], ["O", 0.0841, 0.5099, 0.7526], ["Dy", 0.0403, 0.6799, 0.9256], ["O", 0.6927, 0.1905, 0.861], ["Dy", 0.0014, 0.3439, 0.9381], ["Dy", 0.6672, 0.5021, 0.6801], ["Dy", 0.0372, 0.0228, 0.7458], ["O", 0.1822, 0.3454, 0.9613], ["Dy", 0.7957, 0.8808, 0.8108], ["O", 0.6634, 0.3262, 0.6554], ["Si", 0.0549, 0.4712, 0.7171], ["O", 0.0189, 0.003, 0.9576], ["O", 0.8729, 0.6007, 0.868], ["O", 0.5138, 0.5052, 0.6524], ["Dy", 0.3198, 0.083, 0.6834], ["O", 0.445, 0.4849, 0.8604], ["O", 0.977, 0.9921, 0.6528], ["O", 0.9864, 0.8822, 0.8248], ["O", 0.4184, 0.1006, 0.9028], ["O", 0.9193, 0.6405, 0.7742], ["O", 0.0856, 0.44, 0.849], ["O", 0.6574, 0.3424, 0.9594], ["Dy", 0.3446, 0.4897, 0.6808], ["O", 0.1883, 0.7649, 0.8322], ["Dy", 0.3494, 0.6013, 0.7578], ["O", 0.1979, 0.3124, 0.652], ["Dy", 0.4004, 0.8271, 0.811], ["O", 0.2545, 0.0604, 0.8509], ["O", 0.1857, 0.972, 0.7673], ["Dy", 0.6365, 0.1802, 0.9229], ["O", 0.8536, 0.3649, 0.9104], ["O", 0.3008, 0.6316, 0.6524], ["O", 0.8286, 0.1603, 0.9582], ["O", 0.4752, 0.6618, 0.9038], ["O", 0.1412, 0.0837, 0.7017], ["Dy", 0.3716, 0.4891, 0.9346], ["Dy", 0.2923, 0.119, 0.8036], ["O", 0.1788, 0.8725, 0.6564], ["Dy", 0.9759, 0.8313, 0.6807], ["O", 0.8462, 0.1843, 0.6555], ["Dy", 0.8832, 0.4045, 0.8639], ["O", 0.2618, 0.3014, 0.803], ["O", 0.8861, 0.3605, 0.7139], ["O", 0.8387, 0.4095, 0.813], ["O", 0.8996, 0.0716, 0.8408], ["O", 0.6385, 0.8515, 0.6543], ["O", 0.866, 0.039, 0.7146], ["Dy", 0.6567, 0.847, 0.699], ["O", 0.7967, 0.8631, 0.8858], ["Dy", 0.6883, 0.1794, 0.686], ["Dy", 0.2234, 0.0356, 0.9345], ["O", 0.5027, 0.2964, 0.8269], ["O", 0.2902, 0.9282, 0.7137], ["O", 0.5305, 0.4867, 0.9636]]}, "definitions": "The barrier for holes is the channel's valence edge less the insulator's, and that for electrons is the insulator's conduction edge less the channel's. By our own rule, the glass's valence edge passes over one filled level for every 20 anions, which in oxides usually puts it 0.2 to 0.7 eV under the highest, and with nitrogen can put it further. Its conduction edge passes over up to as many empty levels that are spread over fewer than ten atoms.", "run_times": ["r²SCAN and HSE06 on the channel's crystal in our DFT code (4 atoms): 11 s on 16 vCPUs (Intel Xeon).", "melt, quench and vibrations of the glass with PET-MAD, 6 runs (102 atoms): 1,871 to 2,344 s each on 4 vCPUs (AMD EPYC, Intel Xeon).", "r²SCAN relaxation of the glass in our DFT code, 6 runs (102 atoms): 235 to 372 s each on 16 vCPUs (AMD EPYC, Intel Xeon).", "levels of the glass in our DFT code, once with HSE06 and twice with dielectric-dependent PBE0, 6 runs (102 atoms): 291 to 630 s each on 16 vCPUs (AMD EPYC, Intel Xeon).", "melt and quench of the insulator on the channel with PET-MAD, 10 runs (279 atoms): 554 to 1,797 s each on 16 vCPUs (AMD EPYC, Intel Xeon).", "r²SCAN relaxation of the stack in our DFT code, 10 runs (369 atoms): 335 to 1,043 s each on 16 vCPUs (Intel Xeon)."]}